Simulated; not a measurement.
{"formula": "Fr2TlYF6", "space_group": "Fm-3m", "property": "band gap", "method": {"name": "HSE06, without phonons or spin–orbit coupling, but for the values that name the coupling", "program": "dft", "known_error": "In our tests on ten halides of Tl or Pb, HSE06 without spin–orbit coupling missed the measured gap by 0.3 eV on average, either way."}, "notes": ["HSE06's band edges were sought on its k-mesh, at points where the ground state's bands lie at or near their edges, and where its own levels pointed to a narrower gap. So a place that symmetry doesn't fix is usually taken from those bands, and is only rough.", "The change that spin–orbit coupling makes to the gap is from HSE06 made self-consistent with it.", "In our tests on five halides of Tl or Pb, HSE06's gap with the coupling was 0.4 to 1.0 eV narrower than the measured one.", "Coordinates of k are in the reciprocal axes of the conventional cell.", "The remaining notes are on the crystal's structure and ground state.", "Nearly all the compounds of Fr from which the hull is built are copies of like elements' compounds, so a missing competing phase is likelier than usual."], "structure": {"cell": {"a": 9.698}, "sites": [["Fr", "8c", 0.25, 0.25, 0.25], ["Tl", "4a", 0, 0, 0], ["Y", "4b", 0.5, 0.5, 0.5], ["F", "24e", 0.2765, 0, 0]], "relaxed_in": "r²SCAN", "starting_structure": "a guess, made by putting other elements into another crystal's structure, with its cell estimated from like compounds, by learned potentials and a fit to DFT's volumes"}, "values": {"band_gap_eV": 5.95, "gap_type": "indirect", "valence_top_at": "L", "conduction_bottom_at": "near k = (0.56, 0, 0)", "least_direct_gap_eV": 6.24, "least_direct_gap_at": "near k = (0.51, 0.04, 0.04)", "band_gap_with_spin_orbit_eV": 5.75, "least_direct_gap_with_spin_orbit_eV": 5.98}, "ground_state": {"method": "r²SCAN", "program": "dft", "energy_above_hull_meV_per_atom": 0, "band_gap_eV": 5.27, "band_gap_with_spin_orbit_eV": 5.04, "magnetic_order": "none"}, "run_times": {"this_property": ["HSE06 single point with band energies, 2 runs (10 atoms): 10 s (3×3×3 k-mesh, bands at 5 k-points) and 16 s (16 k-points, bands at 4 k-points) on 16 vCPUs (Intel Xeon).", "HSE06+SOC single point with band energies (10 atoms, 16 k-points, bands at 4 k-points): 5.5 min on 32 vCPUs (Intel Xeon).", "Together these used 3.1 vCPU-hours."]}}